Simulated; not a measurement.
{"material": "amorphous Sm₀.₉Ga₀.₁O₁.₅ on GaN", "family": "amorphous insulators on GaN and silicon carbide", "design": {"channel": "GaN", "host": "Sm", "guest": "Ga", "share": 0.1, "nitrogen": 0}, "what": "one periodic stack of amorphous Sm₀.₉Ga₀.₁O₁.₅ and GaN(0001), with two interfaces", "formula": "Ga124Sm36H18N120O69", "method": "Quenched from the melt with the learned potential PET-MAD, and partly relaxed in r²SCAN (our DFT code) with the channel's inner planes held. The barriers use this stack's line-up, HSE06 edges for the channel, and dielectric-dependent PBE0 edges for the vibrating glass. The channel is two mirrored halves, whose backs are capped with hydrogen and face each other across a gap.", "check_against_measurements": {"summary": "Barriers for holes were compared with 18 photoemission values from three groups, mostly of simple oxides on GaN. A change of insulator within one group's values was 0.63 eV off, against 1.03 eV for predicting no change, but among the metal oxides alone it was hardly better than predicting no change. Barriers for electrons failed the same check (1.6 eV off, no better than no change), and oxynitrides, the interface's own dipole and the other properties are unchecked.", "properties": {"barrier for holes": {"bar": "missed, with an error in a change of 0.63 eV, where 0.5 was allowed and predicting no change gives 1.03", "least_change_taken_as_resolved": "0.65 eV"}}, "failed": {"barrier for electrons": "an error in a change of 1.63 eV, against a bar of 0.50 and 1.60 for predicting no change"}}, "known_limit": "Against 12 measured cases on GaN and SiC, ten of this method's conduction edges were within about 0.8 eV, as often high as low. MgO's was about 3 eV too low, and that of an oxide of Al and Ti 1.5 eV too high. So a change in the barrier for electrons between insulators was no better than predicting none. Where our DFT code holds a lanthanide's 4f shell in the core, it uses pslibrary's PAW files with an added f projector. That projector was set by agreement with VASP, so a repeat in VASP isn't wholly independent.", "caveats": ["The learned potential treated Sm as Y. DFT has Sm with its 4f shell in the core, so the edges leave out any 4f levels.", "By our own rule, a cell is partly crystallised if its cations' strongest Bragg peak is over half a perfect crystal's. Glassy ones have 0.15 to 0.4 of it, and some lie between.", "The hybrid's gaps of these glasses can miss those of real films by about 2 eV either way. Silica's is 9.9 eV against a measured 8.9 (Afanas'ev and Stesmans, 2000), and MgO's barriers on GaN are 2.3 eV for holes and 0.1 for electrons, against a measured 1.2 and 2.8 (Supardan and colleagues, 2019)."], "quench_ps": 13.8, "partly_crystallised": false, "strongest_bragg_peak_of_the_cations": 0.31, "barriers_ev": {"electrons": 1.605, "holes": 0.543}, "r2scan_gap_at_one_k_point_ev": 1.857, "largest_force_left_ev_angstrom": 0.074, "structure_from_learned_potential": {"lattice_angstrom": [[9.567, 5.524, 0.0], [-9.567, 5.524, 0.0], [0.0, 0.0, 48.177]], "sites_fractional": [["Ga", 0.9974, 0.4888, 0.5814], ["Ga", 0.1685, 0.8391, 0.5818], ["Ga", 0.994, 0.0013, 0.5849], ["Ga", 0.1763, 0.3387, 0.5874], ["Ga", 0.3283, 0.6708, 0.5836], ["Ga", 0.3388, 0.166, 0.5821], ["Ga", 0.5066, 0.4978, 0.582], ["Ga", 0.6623, 0.8202, 0.58], ["Ga", 0.5168, 0.0002, 0.5814], ["Ga", 0.6682, 0.3324, 0.5845], ["Ga", 0.8475, 0.67, 0.5826], ["Ga", 0.8397, 0.1684, 0.581], ["N", 0.1614, 0.6663, 0.5697], ["N", 0.3424, 0.9989, 0.5697], ["N", 0.1678, 0.1667, 0.5717], ["N", 0.3387, 0.5056, 0.5709], ["N", 0.4979, 0.8272, 0.5681], ["N", 0.5036, 0.3311, 0.5687], ["N", 0.6757, 0.6609, 0.5684], ["N", 0.8284, 0.9945, 0.5688], ["N", 0.6736, 0.1721, 0.5686], ["N", 0.8345, 0.4971, 0.5693], ["N", 0.0046, 0.8415, 0.5691], ["N", 0.011, 0.331, 0.5687], ["Ga", 0.1661, 0.6666, 0.5288], ["Ga", 0.3347, 1.0, 0.5288], ["Ga", 0.1662, 0.1672, 0.53], ["Ga", 0.3333, 0.5004, 0.5297], ["Ga", 0.4991, 0.8322, 0.528], ["Ga", 0.5011, 0.3331, 0.5285], ["Ga", 0.6679, 0.6653, 0.5282], ["Ga", 0.8332, 0.9993, 0.5285], ["Ga", 0.6676, 0.1682, 0.5284], ["Ga", 0.8328, 0.4992, 0.5289], ["Ga", 0.0002, 0.8348, 0.5286], ["Ga", 0.0024, 0.333, 0.5286], ["N", 0.0, 0.5, 0.5152], ["N", 0.1667, 0.8333, 0.5152], ["N", 0.0, 0.0, 0.5152], ["N", 0.1667, 0.3333, 0.5152], ["N", 0.3333, 0.6667, 0.5152], ["N", 0.3333, 0.1667, 0.5152], ["N", 0.5, 0.5, 0.5152], ["N", 0.6667, 0.8333, 0.5152], ["N", 0.5, 0.0, 0.5152], ["N", 0.6667, 0.3333, 0.5152], ["N", 0.8333, 0.6667, 0.5152], ["N", 0.8333, 0.1667, 0.5152], ["Ga", 0.0, 0.5, 0.4746], ["Ga", 0.1667, 0.8333, 0.4746], ["Ga", 0.0, 0.0, 0.4746], ["Ga", 0.1667, 0.3333, 0.4746], ["Ga", 0.3333, 0.6667, 0.4746], ["Ga", 0.3333, 0.1667, 0.4746], ["Ga", 0.5, 0.5, 0.4746], ["Ga", 0.6667, 0.8333, 0.4746], ["Ga", 0.5, 0.0, 0.4746], ["Ga", 0.6667, 0.3333, 0.4746], ["Ga", 0.8333, 0.6667, 0.4746], ["Ga", 0.8333, 0.1667, 0.4746], ["N", 0.1667, 0.6667, 0.4613], ["N", 0.3333, 1.0, 0.4613], ["N", 0.1667, 0.1667, 0.4613], ["N", 0.3333, 0.5, 0.4613], ["N", 0.5, 0.8333, 0.4613], ["N", 0.5, 0.3333, 0.4613], ["N", 0.6667, 0.6667, 0.4613], ["N", 0.8333, 1.0, 0.4613], ["N", 0.6667, 0.1667, 0.4613], ["N", 0.8333, 0.5, 0.4613], ["N", 0.0, 0.8333, 0.4613], ["N", 1.0, 0.3333, 0.4613], ["Ga", 0.1667, 0.6667, 0.4207], ["Ga", 0.3333, 1.0, 0.4207], ["Ga", 0.1667, 0.1667, 0.4207], ["Ga", 0.3333, 0.5, 0.4207], ["Ga", 0.5, 0.8333, 0.4207], ["Ga", 0.5, 0.3333, 0.4207], ["Ga", 0.6667, 0.6667, 0.4207], ["Ga", 0.8333, 1.0, 0.4207], ["Ga", 0.6667, 0.1667, 0.4207], ["Ga", 0.8333, 0.5, 0.4207], ["Ga", 0.0, 0.8333, 0.4207], ["Ga", 1.0, 0.3333, 0.4207], ["N", 0.0, 0.5, 0.4074], ["N", 0.1667, 0.8333, 0.4074], ["N", 0.0, 0.0, 0.4074], ["N", 0.1667, 0.3333, 0.4074], ["N", 0.3333, 0.6667, 0.4074], ["N", 0.3333, 0.1667, 0.4074], ["N", 0.5, 0.5, 0.4074], ["N", 0.6667, 0.8333, 0.4074], ["N", 0.5, 0.0, 0.4074], ["N", 0.6667, 0.3333, 0.4074], ["N", 0.8333, 0.6667, 0.4074], ["N", 0.8333, 0.1667, 0.4074], ["Ga", 0.0, 0.5, 0.3667], ["Ga", 0.1667, 0.8333, 0.3667], ["Ga", 0.0, 0.0, 0.3667], ["Ga", 0.1667, 0.3333, 0.3667], ["Ga", 0.3333, 0.6667, 0.3667], ["Ga", 0.3333, 0.1667, 0.3667], ["Ga", 0.5, 0.5, 0.3667], ["Ga", 0.6667, 0.8333, 0.3667], ["Ga", 0.5, 0.0, 0.3667], ["Ga", 0.6667, 0.3333, 0.3667], ["Ga", 0.8333, 0.6667, 0.3667], ["Ga", 0.8333, 0.1667, 0.3667], ["N", 0.1667, 0.6667, 0.3535], ["N", 0.3333, 1.0, 0.3535], ["N", 0.1667, 0.1667, 0.3535], ["N", 0.3333, 0.5, 0.3535], ["N", 0.5, 0.8333, 0.3535], ["N", 0.5, 0.3333, 0.3535], ["N", 0.6667, 0.6667, 0.3535], ["N", 0.8333, 1.0, 0.3535], ["N", 0.6667, 0.1667, 0.3535], ["N", 0.8333, 0.5, 0.3535], ["N", 0.0, 0.8333, 0.3535], ["N", 1.0, 0.3333, 0.3535], ["H", 0.3333, 1.0, 0.3323], ["H", 0.1667, 0.1667, 0.3323], ["H", 0.3333, 0.5, 0.3323], ["H", 0.5, 0.8333, 0.3323], ["H", 0.6667, 0.6667, 0.3323], ["H", 0.6667, 0.1667, 0.3323], ["H", 0.8333, 0.5, 0.3323], ["H", 0.0, 0.8333, 0.3323], ["H", 1.0, 0.3333, 0.3323], ["Ga", 0.9989, 0.505, 0.9984], ["Ga", 0.1591, 0.8312, 0.9993], ["Ga", 0.0031, 0.0036, 0.9996], ["Ga", 0.1681, 0.3377, 0.0002], ["Ga", 0.3309, 0.6702, 0.0024], ["Ga", 0.3324, 0.1646, 0.998], ["Ga", 0.4948, 0.506, 0.9985], ["Ga", 0.6604, 0.8308, 0.0004], ["Ga", 0.4949, 0.9958, 0.9964], ["Ga", 0.6656, 0.3357, 0.0068], ["Ga", 0.8231, 0.6627, 0.9991], ["Ga", 0.8343, 0.1675, 0.0068], ["N", 0.1607, 0.6671, 0.0141], ["N", 0.3317, 0.9987, 0.0123], ["N", 0.1694, 0.1709, 0.0132], ["N", 0.3308, 0.5016, 0.0145], ["N", 0.4991, 0.8384, 0.0139], ["N", 0.498, 0.3357, 0.0122], ["N", 0.6617, 0.6661, 0.0139], ["N", 0.8317, 0.9997, 0.0135], ["N", 0.6638, 0.1654, 0.0123], ["N", 0.8335, 0.5003, 0.0139], ["N", 0.9911, 0.8312, 0.0129], ["N", 0.9986, 0.337, 0.0131], ["Ga", 0.1661, 0.6674, 0.054], ["Ga", 0.333, 0.9994, 0.0529], ["Ga", 0.1674, 0.1672, 0.0535], ["Ga", 0.3336, 0.5004, 0.0542], ["Ga", 0.5, 0.8343, 0.0539], ["Ga", 0.497, 0.3337, 0.054], ["Ga", 0.666, 0.6662, 0.0538], ["Ga", 0.8334, 0.9976, 0.0545], ["Ga", 0.6642, 0.1643, 0.0549], ["Ga", 0.8359, 0.5023, 0.0546], ["Ga", 0.9991, 0.8329, 0.0534], ["Ga", 0.0023, 0.3362, 0.0544], ["N", 0.0, 0.5, 0.0672], ["N", 0.1667, 0.8333, 0.0672], ["N", 0.0, 0.0, 0.0672], ["N", 0.1667, 0.3333, 0.0672], ["N", 0.3333, 0.6667, 0.0672], ["N", 0.3333, 0.1667, 0.0672], ["N", 0.5, 0.5, 0.0672], ["N", 0.6667, 0.8333, 0.0672], ["N", 0.5, 0.0, 0.0672], ["N", 0.6667, 0.3333, 0.0672], ["N", 0.8333, 0.6667, 0.0672], ["N", 0.8333, 0.1667, 0.0672], ["Ga", 0.0, 0.5, 0.1078], ["Ga", 0.1667, 0.8333, 0.1078], ["Ga", 0.0, 0.0, 0.1078], ["Ga", 0.1667, 0.3333, 0.1078], ["Ga", 0.3333, 0.6667, 0.1078], ["Ga", 0.3333, 0.1667, 0.1078], ["Ga", 0.5, 0.5, 0.1078], ["Ga", 0.6667, 0.8333, 0.1078], ["Ga", 0.5, 0.0, 0.1078], ["Ga", 0.6667, 0.3333, 0.1078], ["Ga", 0.8333, 0.6667, 0.1078], ["Ga", 0.8333, 0.1667, 0.1078], ["N", 0.1667, 0.6667, 0.1211], ["N", 0.3333, 1.0, 0.1211], ["N", 0.1667, 0.1667, 0.1211], ["N", 0.3333, 0.5, 0.1211], ["N", 0.5, 0.8333, 0.1211], ["N", 0.5, 0.3333, 0.1211], ["N", 0.6667, 0.6667, 0.1211], ["N", 0.8333, 1.0, 0.1211], ["N", 0.6667, 0.1667, 0.1211], ["N", 0.8333, 0.5, 0.1211], ["N", 0.0, 0.8333, 0.1211], ["N", 1.0, 0.3333, 0.1211], ["Ga", 0.1667, 0.6667, 0.1617], ["Ga", 0.3333, 1.0, 0.1617], ["Ga", 0.1667, 0.1667, 0.1617], ["Ga", 0.3333, 0.5, 0.1617], ["Ga", 0.5, 0.8333, 0.1617], ["Ga", 0.5, 0.3333, 0.1617], ["Ga", 0.6667, 0.6667, 0.1617], ["Ga", 0.8333, 1.0, 0.1617], ["Ga", 0.6667, 0.1667, 0.1617], ["Ga", 0.8333, 0.5, 0.1617], ["Ga", 0.0, 0.8333, 0.1617], ["Ga", 1.0, 0.3333, 0.1617], ["N", 0.0, 0.5, 0.175], ["N", 0.1667, 0.8333, 0.175], ["N", 0.0, 0.0, 0.175], ["N", 0.1667, 0.3333, 0.175], ["N", 0.3333, 0.6667, 0.175], ["N", 0.3333, 0.1667, 0.175], ["N", 0.5, 0.5, 0.175], ["N", 0.6667, 0.8333, 0.175], ["N", 0.5, 0.0, 0.175], ["N", 0.6667, 0.3333, 0.175], ["N", 0.8333, 0.6667, 0.175], ["N", 0.8333, 0.1667, 0.175], ["Ga", 0.0, 0.5, 0.2156], ["Ga", 0.1667, 0.8333, 0.2156], ["Ga", 0.0, 0.0, 0.2156], ["Ga", 0.1667, 0.3333, 0.2156], ["Ga", 0.3333, 0.6667, 0.2156], ["Ga", 0.3333, 0.1667, 0.2156], ["Ga", 0.5, 0.5, 0.2156], ["Ga", 0.6667, 0.8333, 0.2156], ["Ga", 0.5, 0.0, 0.2156], ["Ga", 0.6667, 0.3333, 0.2156], ["Ga", 0.8333, 0.6667, 0.2156], ["Ga", 0.8333, 0.1667, 0.2156], ["N", 0.1667, 0.6667, 0.2289], ["N", 0.3333, 1.0, 0.2289], ["N", 0.1667, 0.1667, 0.2289], ["N", 0.3333, 0.5, 0.2289], ["N", 0.5, 0.8333, 0.2289], ["N", 0.5, 0.3333, 0.2289], ["N", 0.6667, 0.6667, 0.2289], ["N", 0.8333, 1.0, 0.2289], ["N", 0.6667, 0.1667, 0.2289], ["N", 0.8333, 0.5, 0.2289], ["N", 0.0, 0.8333, 0.2289], ["N", 1.0, 0.3333, 0.2289], ["H", 0.3333, 1.0, 0.2501], ["H", 0.1667, 0.1667, 0.2501], ["H", 0.3333, 0.5, 0.2501], ["H", 0.5, 0.8333, 0.2501], ["H", 0.6667, 0.6667, 0.2501], ["H", 0.6667, 0.1667, 0.2501], ["H", 0.8333, 0.5, 0.2501], ["H", 0.0, 0.8333, 0.2501], ["H", 1.0, 0.3333, 0.2501], ["O", 0.4826, 0.2795, 0.869], ["Sm", 0.8812, 0.6467, 0.8175], ["Sm", 0.7179, 0.7313, 0.8804], ["Sm", 0.4781, 0.6828, 0.9335], ["Sm", 0.593, 0.9598, 0.7034], ["Ga", 0.173, 0.3197, 0.8116], ["O", 0.135, 0.8274, 0.9621], ["Sm", 0.9499, 0.6512, 0.7056], ["O", 0.4805, 0.5121, 0.9611], ["O", 0.456, 0.9983, 0.8961], ["O", 0.3476, 0.3541, 0.8265], ["Sm", 0.4519, 0.6292, 0.6401], ["Sm", 0.9611, 0.6808, 0.9322], ["O", 0.9077, 0.8586, 0.796], ["O", 0.1642, 0.3586, 0.9623], ["O", 0.5201, 0.4872, 0.6201], ["O", 0.1165, 0.7809, 0.8053], ["O", 0.6507, 0.254, 0.7846], ["O", 0.8959, 0.6788, 0.6207], ["O", 0.6546, 0.8283, 0.963], ["Sm", 0.2739, 0.9656, 0.7062], ["O", 0.3407, 0.7915, 0.8482], ["O", 0.3023, 0.6841, 0.6229], ["O", 0.1323, 0.7853, 0.6796], ["O", 0.0502, 0.8692, 0.7394], ["O", 0.676, 0.8287, 0.7312], ["O", 0.6817, 0.343, 0.6238], ["O", 0.921, 0.0144, 0.8661], ["O", 0.93, 0.4844, 0.7965], ["O", 0.751, 0.1106, 0.6754], ["Sm", 0.1375, 0.6183, 0.7786], ["O", 0.6479, 0.2914, 0.9226], ["O", 0.2279, 0.0783, 0.6729], ["Ga", 0.1679, 0.5184, 0.9483], ["O", 0.7853, 0.6051, 0.9632], ["O", 0.9915, 0.4572, 0.6192], ["Ga", 0.3813, 0.0904, 0.876], ["O", 0.7177, 0.0489, 0.8102], ["O", 0.0995, 0.1423, 0.796], ["O", 0.6059, 0.7702, 0.8451], ["O", 0.0111, 0.0369, 0.9627], ["O", 0.8724, 0.1535, 0.9236], ["O", 0.7361, 0.1716, 0.8731], ["Sm", 0.0289, 0.8948, 0.6506], ["Sm", 0.8259, 0.3018, 0.6471], ["Sm", 0.0597, 0.9218, 0.8781], ["O", 0.9081, 0.8393, 0.9133], ["O", 0.2512, 0.0794, 0.9056], ["Sm", 0.4001, 0.6536, 0.8228], ["O", 0.7749, 0.5647, 0.9041], ["O", 0.1713, 0.8567, 0.6214], ["O", 0.8902, 0.7426, 0.856], ["O", 0.5219, 0.5513, 0.903], ["O", 0.0081, 0.5161, 0.96], ["O", 0.8344, 0.7423, 0.6749], ["Sm", 0.5222, 0.0189, 0.7799], ["O", 0.5013, 0.4933, 0.6725], ["O", 0.3476, 0.0549, 0.793], ["Sm", 0.305, 0.9579, 0.934], ["O", 0.75, 0.5897, 0.727], ["Sm", 0.3551, 0.3979, 0.8735], ["Sm", 0.8275, 0.9483, 0.9352], ["O", 0.8466, 0.1678, 0.6185], ["Sm", 0.092, 0.646, 0.6399], ["Sm", 0.4914, 0.2612, 0.821], ["Sm", 0.1292, 0.9708, 0.7813], ["Sm", 0.6429, 0.6752, 0.6984], ["Sm", 0.8088, 0.7719, 0.7561], ["O", 0.17, 0.2788, 0.8973], ["O", 0.9991, 0.2592, 0.8316], ["Sm", 0.9664, 0.2363, 0.8805], ["O", 0.2805, 0.527, 0.8566], ["O", 0.3667, 0.1643, 0.6199], ["Sm", 0.1825, 0.1969, 0.9372], ["O", 0.1379, 0.7831, 0.9032], ["O", 0.3223, 0.6724, 0.9651], ["Sm", 0.1802, 0.6297, 0.8783], ["O", 0.9957, 0.5589, 0.7415], ["O", 0.6317, 0.7755, 0.6173], ["O", 0.2245, 0.3639, 0.6252], ["O", 0.368, 0.8011, 0.7938], ["Sm", 0.8082, 0.2799, 0.8192], ["O", 0.3363, 0.1638, 0.9602], ["O", 0.2395, 0.9921, 0.8496], ["Sm", 0.6113, 0.4592, 0.9346], ["Sm", 0.577, 0.9531, 0.8589], ["Sm", 0.8941, 0.0205, 0.8212], ["Sm", 0.7436, 0.3846, 0.8799], ["Sm", 0.7168, 0.538, 0.6443], ["O", 0.2196, 0.4896, 0.7952], ["Sm", 0.6532, 0.1053, 0.9214], ["O", 0.2568, 0.58, 0.9153], ["O", 0.554, 0.9957, 0.6191], ["O", 0.4624, 0.9929, 0.7359], ["Sm", 0.3832, 0.994, 0.6387], ["O", 0.5046, 0.0079, 0.9586], ["O", 0.5688, 0.794, 0.673], ["Ga", 0.3022, 0.903, 0.8232], ["O", 0.9518, 0.9863, 0.6229], ["O", 0.9687, 0.4473, 0.8781], ["O", 0.8869, 0.5052, 0.6694], ["O", 0.7339, 0.5856, 0.783], ["Sm", 0.78, 0.4487, 0.7609], ["O", 0.7194, 0.4125, 0.8354], ["O", 0.499, 0.0714, 0.8349], ["Sm", 0.7362, 0.9721, 0.6394], ["O", 0.4327, 0.9771, 0.6801], ["O", 0.6354, 0.8626, 0.9054], ["Sm", 0.3376, 0.2932, 0.6482]]}, "structure_after_r2scan": {"lattice_angstrom": [[9.567, 5.524, 0.0], [-9.567, 5.524, 0.0], [0.0, 0.0, 48.177]], "sites_fractional": [["Ga", 0.9942, 0.4866, 0.5801], ["Ga", 0.1661, 0.8398, 0.5807], ["Ga", 0.9947, 0.0015, 0.583], ["Ga", 0.1739, 0.3396, 0.5867], ["Ga", 0.3268, 0.6748, 0.582], ["Ga", 0.3379, 0.1635, 0.5826], ["Ga", 0.5033, 0.496, 0.5811], ["Ga", 0.6606, 0.8185, 0.5797], ["Ga", 0.5192, 0.0017, 0.5808], ["Ga", 0.6666, 0.3327, 0.5835], ["Ga", 0.8451, 0.6694, 0.5813], ["Ga", 0.8393, 0.1677, 0.5807], ["N", 0.1578, 0.6659, 0.569], ["N", 0.343, 0.9982, 0.5695], ["N", 0.1691, 0.1683, 0.5713], ["N", 0.3371, 0.5078, 0.5706], ["N", 0.4987, 0.8284, 0.5675], ["N", 0.5004, 0.3288, 0.5684], ["N", 0.673, 0.6592, 0.5679], ["N", 0.8262, 0.9931, 0.5684], ["N", 0.6748, 0.1734, 0.5682], ["N", 0.8326, 0.4967, 0.5684], ["N", 0.0025, 0.8408, 0.5679], ["N", 0.0095, 0.3296, 0.568], ["Ga", 0.1654, 0.6666, 0.5284], ["Ga", 0.3351, 0.0002, 0.5287], ["Ga", 0.1668, 0.1677, 0.5299], ["Ga", 0.333, 0.5006, 0.5295], ["Ga", 0.4995, 0.8326, 0.5277], ["Ga", 0.5006, 0.3325, 0.5284], ["Ga", 0.6677, 0.6653, 0.528], ["Ga", 0.8327, 0.9992, 0.5283], ["Ga", 0.668, 0.1685, 0.5282], ["Ga", 0.8324, 0.4992, 0.5284], ["Ga", 0.9998, 0.8346, 0.5281], ["Ga", 0.0021, 0.3325, 0.5282], ["N", 0.0, 0.5, 0.5152], ["N", 0.1667, 0.8333, 0.5152], ["N", 0.0, 0.0, 0.5152], ["N", 0.1667, 0.3333, 0.5152], ["N", 0.3333, 0.6667, 0.5152], ["N", 0.3333, 0.1667, 0.5152], ["N", 0.5, 0.5, 0.5152], ["N", 0.6667, 0.8333, 0.5152], ["N", 0.5, 0.0, 0.5152], ["N", 0.6667, 0.3333, 0.5152], ["N", 0.8333, 0.6667, 0.5152], ["N", 0.8333, 0.1667, 0.5152], ["Ga", 0.0, 0.5, 0.4746], ["Ga", 0.1667, 0.8333, 0.4746], ["Ga", 0.0, 0.0, 0.4746], ["Ga", 0.1667, 0.3333, 0.4746], ["Ga", 0.3333, 0.6667, 0.4746], ["Ga", 0.3333, 0.1667, 0.4746], ["Ga", 0.5, 0.5, 0.4746], ["Ga", 0.6667, 0.8333, 0.4746], ["Ga", 0.5, 0.0, 0.4746], ["Ga", 0.6667, 0.3333, 0.4746], ["Ga", 0.8333, 0.6667, 0.4746], ["Ga", 0.8333, 0.1667, 0.4746], ["N", 0.1667, 0.6667, 0.4613], ["N", 0.3333, 1.0, 0.4613], ["N", 0.1667, 0.1667, 0.4613], ["N", 0.3333, 0.5, 0.4613], ["N", 0.5, 0.8333, 0.4613], ["N", 0.5, 0.3333, 0.4613], ["N", 0.6667, 0.6667, 0.4613], ["N", 0.8333, 1.0, 0.4613], ["N", 0.6667, 0.1667, 0.4613], ["N", 0.8333, 0.5, 0.4613], ["N", 0.0, 0.8333, 0.4613], ["N", 1.0, 0.3333, 0.4613], ["Ga", 0.1667, 0.6667, 0.4207], ["Ga", 0.3333, 1.0, 0.4207], ["Ga", 0.1667, 0.1667, 0.4207], ["Ga", 0.3333, 0.5, 0.4207], ["Ga", 0.5, 0.8333, 0.4207], ["Ga", 0.5, 0.3333, 0.4207], ["Ga", 0.6667, 0.6667, 0.4207], ["Ga", 0.8333, 1.0, 0.4207], ["Ga", 0.6667, 0.1667, 0.4207], ["Ga", 0.8333, 0.5, 0.4207], ["Ga", 0.0, 0.8333, 0.4207], ["Ga", 1.0, 0.3333, 0.4207], ["N", 0.0, 0.5, 0.4074], ["N", 0.1667, 0.8333, 0.4074], ["N", 0.0, 0.0, 0.4074], ["N", 0.1667, 0.3333, 0.4074], ["N", 0.3333, 0.6667, 0.4074], ["N", 0.3333, 0.1667, 0.4074], ["N", 0.5, 0.5, 0.4074], ["N", 0.6667, 0.8333, 0.4074], ["N", 0.5, 0.0, 0.4074], ["N", 0.6667, 0.3333, 0.4074], ["N", 0.8333, 0.6667, 0.4074], ["N", 0.8333, 0.1667, 0.4074], ["Ga", 0.0, 0.5, 0.3667], ["Ga", 0.1667, 0.8333, 0.3667], ["Ga", 0.0, 0.0, 0.3667], ["Ga", 0.1667, 0.3333, 0.3667], ["Ga", 0.3333, 0.6667, 0.3667], ["Ga", 0.3333, 0.1667, 0.3667], ["Ga", 0.5, 0.5, 0.3667], ["Ga", 0.6667, 0.8333, 0.3667], ["Ga", 0.5, 0.0, 0.3667], ["Ga", 0.6667, 0.3333, 0.3667], ["Ga", 0.8333, 0.6667, 0.3667], ["Ga", 0.8333, 0.1667, 0.3667], ["N", 0.1667, 0.6667, 0.3535], ["N", 0.3333, 1.0, 0.3535], ["N", 0.1667, 0.1667, 0.3535], ["N", 0.3333, 0.5, 0.3535], ["N", 0.5, 0.8333, 0.3535], ["N", 0.5, 0.3333, 0.3535], ["N", 0.6667, 0.6667, 0.3535], ["N", 0.8333, 1.0, 0.3535], ["N", 0.6667, 0.1667, 0.3535], ["N", 0.8333, 0.5, 0.3535], ["N", 0.0, 0.8333, 0.3535], ["N", 1.0, 0.3333, 0.3535], ["H", 0.3333, 1.0, 0.3323], ["H", 0.1667, 0.1667, 0.3323], ["H", 0.3333, 0.5, 0.3323], ["H", 0.5, 0.8333, 0.3323], ["H", 0.6667, 0.6667, 0.3323], ["H", 0.6667, 0.1667, 0.3323], ["H", 0.8333, 0.5, 0.3323], ["H", 0.0, 0.8333, 0.3323], ["H", 1.0, 0.3333, 0.3323], ["Ga", 0.9984, 0.504, 0.9993], ["Ga", 0.1589, 0.831, 0.9998], ["Ga", 0.0056, 0.0037, 0.9999], ["Ga", 0.1679, 0.3378, 0.0012], ["Ga", 0.3296, 0.6702, 0.0013], ["Ga", 0.3357, 0.166, 0.9987], ["Ga", 0.4938, 0.5054, 0.999], ["Ga", 0.66, 0.8293, 0.0], ["Ga", 0.4968, 0.9962, 0.9976], ["Ga", 0.6671, 0.3374, 0.0069], ["Ga", 0.8236, 0.663, 0.9995], ["Ga", 0.8349, 0.168, 0.0065], ["N", 0.1613, 0.6669, 0.0142], ["N", 0.3324, 0.9985, 0.0127], ["N", 0.1713, 0.1714, 0.0135], ["N", 0.3307, 0.5037, 0.0146], ["N", 0.4984, 0.8358, 0.0138], ["N", 0.4996, 0.3371, 0.0129], ["N", 0.6614, 0.6655, 0.0141], ["N", 0.8325, 0.9996, 0.0129], ["N", 0.6649, 0.1668, 0.0128], ["N", 0.8346, 0.5014, 0.0144], ["N", 0.9914, 0.8313, 0.0133], ["N", 0.9985, 0.3366, 0.0138], ["Ga", 0.1665, 0.6673, 0.0539], ["Ga", 0.3329, 0.9993, 0.053], ["Ga", 0.1677, 0.1673, 0.0537], ["Ga", 0.3337, 0.5011, 0.0542], ["Ga", 0.4995, 0.8334, 0.0537], ["Ga", 0.4974, 0.334, 0.0541], ["Ga", 0.6659, 0.6661, 0.0538], ["Ga", 0.8333, 0.9975, 0.0541], ["Ga", 0.6645, 0.1647, 0.0549], ["Ga", 0.8359, 0.5025, 0.0547], ["Ga", 0.9989, 0.8327, 0.0535], ["Ga", 0.0019, 0.3359, 0.0546], ["N", 0.0, 0.5, 0.0672], ["N", 0.1667, 0.8333, 0.0672], ["N", 0.0, 0.0, 0.0672], ["N", 0.1667, 0.3333, 0.0672], ["N", 0.3333, 0.6667, 0.0672], ["N", 0.3333, 0.1667, 0.0672], ["N", 0.5, 0.5, 0.0672], ["N", 0.6667, 0.8333, 0.0672], ["N", 0.5, 0.0, 0.0672], ["N", 0.6667, 0.3333, 0.0672], ["N", 0.8333, 0.6667, 0.0672], ["N", 0.8333, 0.1667, 0.0672], ["Ga", 0.0, 0.5, 0.1078], ["Ga", 0.1667, 0.8333, 0.1078], ["Ga", 0.0, 0.0, 0.1078], ["Ga", 0.1667, 0.3333, 0.1078], ["Ga", 0.3333, 0.6667, 0.1078], ["Ga", 0.3333, 0.1667, 0.1078], ["Ga", 0.5, 0.5, 0.1078], ["Ga", 0.6667, 0.8333, 0.1078], ["Ga", 0.5, 0.0, 0.1078], ["Ga", 0.6667, 0.3333, 0.1078], ["Ga", 0.8333, 0.6667, 0.1078], ["Ga", 0.8333, 0.1667, 0.1078], ["N", 0.1667, 0.6667, 0.1211], ["N", 0.3333, 1.0, 0.1211], ["N", 0.1667, 0.1667, 0.1211], ["N", 0.3333, 0.5, 0.1211], ["N", 0.5, 0.8333, 0.1211], ["N", 0.5, 0.3333, 0.1211], ["N", 0.6667, 0.6667, 0.1211], ["N", 0.8333, 1.0, 0.1211], ["N", 0.6667, 0.1667, 0.1211], ["N", 0.8333, 0.5, 0.1211], ["N", 0.0, 0.8333, 0.1211], ["N", 1.0, 0.3333, 0.1211], ["Ga", 0.1667, 0.6667, 0.1617], ["Ga", 0.3333, 1.0, 0.1617], ["Ga", 0.1667, 0.1667, 0.1617], ["Ga", 0.3333, 0.5, 0.1617], ["Ga", 0.5, 0.8333, 0.1617], ["Ga", 0.5, 0.3333, 0.1617], ["Ga", 0.6667, 0.6667, 0.1617], ["Ga", 0.8333, 1.0, 0.1617], ["Ga", 0.6667, 0.1667, 0.1617], ["Ga", 0.8333, 0.5, 0.1617], ["Ga", 0.0, 0.8333, 0.1617], ["Ga", 1.0, 0.3333, 0.1617], ["N", 0.0, 0.5, 0.175], ["N", 0.1667, 0.8333, 0.175], ["N", 0.0, 0.0, 0.175], ["N", 0.1667, 0.3333, 0.175], ["N", 0.3333, 0.6667, 0.175], ["N", 0.3333, 0.1667, 0.175], ["N", 0.5, 0.5, 0.175], ["N", 0.6667, 0.8333, 0.175], ["N", 0.5, 0.0, 0.175], ["N", 0.6667, 0.3333, 0.175], ["N", 0.8333, 0.6667, 0.175], ["N", 0.8333, 0.1667, 0.175], ["Ga", 0.0, 0.5, 0.2156], ["Ga", 0.1667, 0.8333, 0.2156], ["Ga", 0.0, 0.0, 0.2156], ["Ga", 0.1667, 0.3333, 0.2156], ["Ga", 0.3333, 0.6667, 0.2156], ["Ga", 0.3333, 0.1667, 0.2156], ["Ga", 0.5, 0.5, 0.2156], ["Ga", 0.6667, 0.8333, 0.2156], ["Ga", 0.5, 0.0, 0.2156], ["Ga", 0.6667, 0.3333, 0.2156], ["Ga", 0.8333, 0.6667, 0.2156], ["Ga", 0.8333, 0.1667, 0.2156], ["N", 0.1667, 0.6667, 0.2289], ["N", 0.3333, 1.0, 0.2289], ["N", 0.1667, 0.1667, 0.2289], ["N", 0.3333, 0.5, 0.2289], ["N", 0.5, 0.8333, 0.2289], ["N", 0.5, 0.3333, 0.2289], ["N", 0.6667, 0.6667, 0.2289], ["N", 0.8333, 1.0, 0.2289], ["N", 0.6667, 0.1667, 0.2289], ["N", 0.8333, 0.5, 0.2289], ["N", 0.0, 0.8333, 0.2289], ["N", 1.0, 0.3333, 0.2289], ["H", 0.3333, 1.0, 0.2501], ["H", 0.1667, 0.1667, 0.2501], ["H", 0.3333, 0.5, 0.2501], ["H", 0.5, 0.8333, 0.2501], ["H", 0.6667, 0.6667, 0.2501], ["H", 0.6667, 0.1667, 0.2501], ["H", 0.8333, 0.5, 0.2501], ["H", 0.0, 0.8333, 0.2501], ["H", 1.0, 0.3333, 0.2501], ["O", 0.4909, 0.2714, 0.8665], ["Sm", 0.889, 0.6354, 0.8176], ["Sm", 0.7293, 0.7263, 0.8802], ["Sm", 0.4709, 0.6737, 0.9324], ["Sm", 0.5906, 0.9673, 0.7032], ["Ga", 0.1731, 0.2972, 0.8103], ["O", 0.1336, 0.8254, 0.963], ["Sm", 0.9586, 0.6579, 0.7058], ["O", 0.466, 0.5015, 0.9619], ["O", 0.4631, 0.9774, 0.8956], ["O", 0.3563, 0.354, 0.8241], ["Sm", 0.4336, 0.6207, 0.6389], ["Sm", 0.9663, 0.6734, 0.9321], ["O", 0.9171, 0.8388, 0.7948], ["O", 0.1583, 0.3546, 0.9637], ["O", 0.5084, 0.4785, 0.6189], ["O", 0.1317, 0.765, 0.8053], ["O", 0.6537, 0.2317, 0.7834], ["O", 0.8895, 0.676, 0.619], ["O", 0.653, 0.8198, 0.9628], ["Sm", 0.2751, 0.9843, 0.707], ["O", 0.3529, 0.7792, 0.8441], ["O", 0.3039, 0.7058, 0.6206], ["O", 0.1527, 0.8005, 0.678], ["O", 0.0474, 0.8606, 0.7367], ["O", 0.6616, 0.8323, 0.7327], ["O", 0.6746, 0.3421, 0.6222], ["O", 0.887, 0.9992, 0.8699], ["O", 0.933, 0.4693, 0.7937], ["O", 0.7655, 0.1099, 0.6762], ["Sm", 0.149, 0.6016, 0.7753], ["O", 0.6446, 0.2819, 0.9218], ["O", 0.2025, 0.0892, 0.6758], ["Ga", 0.1573, 0.5082, 0.9488], ["O", 0.7823, 0.6033, 0.9638], ["O", 0.9847, 0.451, 0.6173], ["Ga", 0.4026, 0.0799, 0.8743], ["O", 0.7188, 0.0267, 0.8114], ["O", 0.1083, 0.1218, 0.7956], ["O", 0.6178, 0.7489, 0.8422], ["O", 0.0243, 0.0352, 0.9629], ["O", 0.8906, 0.1655, 0.9248], ["O", 0.7425, 0.1698, 0.8732], ["Sm", 0.0305, 0.9061, 0.6514], ["Sm", 0.8162, 0.2958, 0.6472], ["Sm", 0.0774, 0.9558, 0.8805], ["O", 0.9195, 0.8368, 0.914], ["O", 0.2895, 0.0916, 0.906], ["Sm", 0.4057, 0.6213, 0.82], ["O", 0.7738, 0.5603, 0.9034], ["O", 0.1601, 0.8604, 0.6192], ["O", 0.9143, 0.7737, 0.8532], ["O", 0.5119, 0.5324, 0.9035], ["O", 0.998, 0.5042, 0.9609], ["O", 0.8228, 0.7543, 0.6735], ["Sm", 0.5286, 0.9844, 0.7784], ["O", 0.4866, 0.4904, 0.6725], ["O", 0.3586, 0.0272, 0.7937], ["Sm", 0.3159, 0.953, 0.935], ["O", 0.7471, 0.5867, 0.7254], ["Sm", 0.3527, 0.3743, 0.873], ["Sm", 0.8342, 0.9479, 0.9352], ["O", 0.8516, 0.167, 0.6179], ["Sm", 0.0795, 0.6457, 0.6381], ["Sm", 0.4953, 0.2509, 0.8178], ["Sm", 0.1378, 0.9524, 0.7796], ["Sm", 0.6279, 0.673, 0.699], ["Sm", 0.7985, 0.7632, 0.7562], ["O", 0.1546, 0.2137, 0.8927], ["O", 0.0052, 0.2356, 0.8309], ["Sm", 0.9757, 0.244, 0.8797], ["O", 0.2689, 0.503, 0.8561], ["O", 0.356, 0.1495, 0.6203], ["Sm", 0.1971, 0.2048, 0.9383], ["O", 0.1501, 0.785, 0.9035], ["O", 0.3103, 0.6709, 0.9637], ["Sm", 0.1818, 0.6305, 0.8754], ["O", 0.9974, 0.5427, 0.7383], ["O", 0.6262, 0.7656, 0.6167], ["O", 0.2198, 0.3727, 0.6244], ["O", 0.3834, 0.7579, 0.7873], ["Sm", 0.8163, 0.2688, 0.8192], ["O", 0.3542, 0.1707, 0.9612], ["O", 0.2448, 0.9865, 0.8499], ["Sm", 0.6056, 0.4471, 0.936], ["Sm", 0.5945, 0.9391, 0.8587], ["Sm", 0.8918, 0.9881, 0.8234], ["Sm", 0.735, 0.3757, 0.878], ["Sm", 0.7073, 0.54, 0.6439], ["O", 0.2142, 0.4563, 0.7914], ["Sm", 0.6618, 0.0997, 0.9222], ["O", 0.2284, 0.5389, 0.9139], ["O", 0.5657, 0.9997, 0.618], ["O", 0.4437, 0.9793, 0.7356], ["Sm", 0.3803, 0.9725, 0.6383], ["O", 0.5169, 0.0048, 0.9603], ["O", 0.5464, 0.7933, 0.6728], ["Ga", 0.3051, 0.8971, 0.825], ["O", 0.9554, 0.9896, 0.6205], ["O", 0.9662, 0.4515, 0.8683], ["O", 0.8855, 0.5123, 0.668], ["O", 0.7298, 0.5695, 0.7821], ["Sm", 0.7778, 0.4302, 0.7588], ["O", 0.7191, 0.4072, 0.8323], ["O", 0.5028, 0.0645, 0.8384], ["Sm", 0.7445, 0.9661, 0.6399], ["O", 0.4567, 0.041, 0.6801], ["O", 0.6356, 0.8512, 0.9046], ["Sm", 0.3254, 0.2859, 0.6488]]}, "definitions": "The barrier for holes is the channel's valence edge less the insulator's, and that for electrons is the insulator's conduction edge less the channel's. By our own rule, the glass's valence edge passes over one filled level for every 20 anions, which in oxides usually puts it 0.2 to 0.7 eV under the highest, and with nitrogen can put it further. Its conduction edge passes over up to as many empty levels that are spread over fewer than ten atoms.", "run_times": ["r²SCAN and HSE06 on the channel's crystal in our DFT code (4 atoms): 11 s on 16 vCPUs (Intel Xeon).", "melt, quench and vibrations of the glass with PET-MAD, 6 runs (100 atoms): 1,388 to 3,920 s each on 4 vCPUs (AMD EPYC).", "r²SCAN relaxation of the glass in our DFT code, 6 runs (100 atoms): 283 to 720 s each on 16 vCPUs (Intel Xeon).", "levels of the glass in our DFT code, once with HSE06 and twice with dielectric-dependent PBE0, 6 runs (100 atoms): 407 to 651 s each on 16 vCPUs (Intel Xeon).", "melt and quench of the insulator on the channel with PET-MAD, 10 runs (277 atoms): 1,050 to 1,613 s each on 16 vCPUs (AMD EPYC).", "r²SCAN relaxation of the stack in our DFT code, 10 runs (367 atoms): 584 to 917 s each on 16 vCPUs (Intel Xeon)."]}